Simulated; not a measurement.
{"formula": "Cs2GdYO4", "space_group": "P-3m1", "property": "effective masses", "method": {"name": "r²SCAN without spin–orbit coupling or phonons, as the bare bands' conductivity masses, averaged over each edge's carriers at 300 K", "program": "The DFT code and BoltzTraP2 26.3.1", "known_error": "We have no test on magnets or on bands as narrow as its holes', whose masses depend strongly on the functional, and whose real carriers often hop as small polarons."}, "notes": ["A carrier's mass is the harmonic mean over directions.", "The distance to the next band is the least at one k-point, among the states within 0.1 eV of the edge.", "The masses are averaged over magnetic domains.", "Spin–orbit coupling on its heavy atoms can change the masses markedly.", "The moments are held in their order, which a real crystal may have lost at 300 K. Another order, even of nearly the same energy, can halve or double a heavy mass.", "The remaining notes are on the crystal's structure and ground state.", "The gap in r²SCAN is typically 20 to 30% too narrow, by our tests.", "r²SCAN can choose the wrong magnetic order, or give one to a crystal that really has none."], "values": {"electron_mass_mₑ": 0.52, "electron_masses_by_direction_mₑ": {"in the ab plane": 0.42, "along c": 0.92}, "electron_density_of_states_mass_mₑ": 1.2, "effective_density_of_conduction_states_at_300_K_per_cm3": 3.4e+19, "distance_to_the_next_conduction_band_of_its_spin_eV": 0.03, "hole_mass_mₑ": 7.3, "hole_masses_by_direction_mₑ": {"in the ab plane": 7.6, "along c": 6.7}, "hole_density_of_states_mass_mₑ": 5.6, "effective_density_of_valence_states_at_300_K_per_cm3": 3.4e+20, "distance_to_the_next_valence_band_of_its_spin_eV": 0.0}, "structure": {"cell": {"a": 3.561, "c": 13.677}, "sites": [["Cs", "2d", "1/3", "2/3", 0.2511], ["Gd", "1a", 0, 0, 0], ["Y", "1b", 0, 0, 0.5], ["O", "2d", "1/3", "2/3", 0.5815], ["O", "2d", "1/3", "2/3", 0.9158]], "relaxed_in": "r²SCAN", "starting_structure": "a calculated one from the Open Quantum Materials Database"}, "ground_state": {"method": "r²SCAN", "program": "dft", "energy_above_hull_meV_per_atom": 2, "magnetic_order": "antiferromagnetic"}, "notes_on_the_results": {"notes": ["The magnetic cell is twice as large as the crystal's primitive cell. That folds the bands, so the next band can be the same one, brought from another wavevector."]}, "run_times": {"this_property": ["r²SCAN single point with band energies, 6 runs (16 atoms, 144 k-points, spin-polarised): from 45 s (bands at 59 k-points) to 2.1 min (bands at 320 k-points) on 16 vCPUs, summing to 7.6 min.", "BoltzTraP2, band interpolation and Boltzmann transport (16 atoms, 22 bands, 700 irreducible k-points): 39 s on 4 vCPUs (AMD EPYC).", "Together these used 2.1 vCPU-hours."]}}